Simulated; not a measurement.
{"material": "amorphous SiO₂/largely crystalline HfO₂ with an oxide layer of Ho, at 10.9×10¹⁴ cations/cm²", "family": "thinner and thicker dipole layers between amorphous silica and largely crystalline hafnia", "design": {"dopant": "Ho", "codopant": null, "share": 50, "cations": 12}, "added_cations_1e14_per_cm2": {"Ho": 10.88}, "method": "Learned potentials made this structure. NEP89 quenched the two films, and PET-MAD relaxed them, and then, with every mass set to 25 u, melted the middle of the stack at 5000 K, held it at 3200 K for 4.5 ps, cooled it to 1400 K in 9 ps and then to 100 K, and relaxed it. r²SCAN in our DFT code at 500 eV (PAW, Γ point, dipole correction) then relaxed it for up to 12 steps, towards 0.12 eV/Å. Atoms tagged 0 stayed where the potentials put them, and those tagged 2 moved as one body. The undoped stacks' and crystalline oxides' values were calculated beforehand in our DFT code, with the same PAW files. A threshold shift is the vacuum step of a blank, which is the same stack with a layer of HfO₂, less this stack's. The learned potential is poor for open 4f shells, so it melted Y in place of Ho, and only the DFT relaxation tells the two apart. There Ho is trivalent, with its 4f electrons held in the core, so their levels are left out of the gap. The blank's layer has as many cations as this one. What HSE06 adds to the blank is taken from a blank with eight. No cell was tested for whether bonds still join the silica to the hafnia.", "check_against_measurements": "At this dose the method failed its check. With La, Al and Y, mean shifts from the blank were 0.37 V off, where predicting no shift gives 0.29, though the three came out in the measured order. From the stack with no layer, which wasn't the check's zero, they were 0.20 V off. The measured values were interpolated or scaled from other doses, and the other elements and quantities are unchecked at this one. No measured shift was compared for Ho.", "limits": "There is no silicon channel, gate metal or fixed charge, and the layer was put at the interface by hand. The potentials have no explicit long-range electrostatics. PET-MAD's energies favour large dipoles more than r²SCAN's do, so it probably exaggerates differences between layers. The slab's free faces can set its gap. The melt's height is fixed by an assumed volume for each oxide, which the added thickness mostly repeats.", "note": "This is one small glass. Its step scatters from glass to glass by 0.6 to 1.2 V, depending on the layer, so only the mean of many is a prediction. A state's shares are as our DFT code divides it among the atoms, and another division would give other shares.", "caution": "Some of these results are doubtful; see the notes after them.", "zero_of_the_shifts": "The blank only adds HfO₂ to HfO₂, which should shift nothing, yet its vacuum step lies 0.41 ± 0.05 V from that of the stack with no layer, for an unknown cause. So the zero of these shifts is unsure by about that much, and those from the blank were mostly more negative than the measured ones.", "threshold_shift_of_all_cells_V": {"mean": -0.715, "standard_error": 0.075, "cells": 128, "mean_from_the_stack_with_no_layer": -0.305}, "r2SCAN": {"vacuum_step_hafnia_less_silica_eV": -1.458, "slab_gap_eV": 4.288, "highest_filled_state_shares": {"O": 0.95, "Si": 0.04, "Hf": 0.0, "Ho": 0.01}, "lowest_empty_state_shares": {"O": 0.41, "Si": 0.0, "Hf": 0.58, "Ho": 0.01}, "threshold_shift_V": 0.429, "largest_force_left_eV_per_angstrom": 0.363, "dopants": {"Ho": {"effective_coordination_number": 5.23, "oxygen_bond_angstrom": 2.245, "share_of_its_oxygens_on_Si": 0.49, "share_of_its_oxygens_on_Hf": 0.44}}, "Si_O_Si_bridges": 38, "oxygens_on_one_Si": 20, "O_O_bonds": 0}, "structure_from_the_learned_potentials": {"cell_angstrom": [10.5, 10.5, 31.0], "elements": "O Si O Si O O Si Si O Si O Si O O O O Si O O O O Si Si O O O Si O O O O O Si O O O O Si O O O O Si O O Si Si Si O O O Si O O Si O O O O O O Si Si O O O O O Si Si Si Si O Hf O O Hf O O O Hf Hf O O O Hf O Hf O Hf O O Hf O O O O Hf O O O O O Hf Hf O O Hf Hf O O Hf Hf O Hf O O Hf O O O O O O O O Hf O Hf O Hf O O O O O O Hf O O O Hf Hf Hf O Ho Ho Ho Ho O O O O O O O Ho Ho O O Ho O Ho O Ho O O Ho Ho O O O O Ho", "tags": "001110000111110001010111100110010101011101101011111100110110000000000011112222222112121111212222121111112121222222222121111222211122121211112111111111111111111111111111111111", "positions_angstrom": [[10.264, 2.8, 5.606], [2.263, 7.018, 7.15], [0.381, 9.719, 18.042], [5.38, 2.957, 15.04], [3.86, 6.774, 13.727], [3.798, 2.827, 8.395], [10.419, 5.594, 7.646], [8.931, 3.667, 6.115], [3.517, 6.931, 6.147], [3.015, 8.0, 14.382], [2.427, 1.98, 10.74], [3.839, 2.458, 10.012], [8.631, 5.328, 15.963], [8.207, 1.318, 12.246], [2.628, 7.058, 8.731], [5.298, 7.05, 7.971], [6.586, 6.3, 8.563], [7.532, 4.24, 11.853], [7.691, 7.498, 8.628], [8.846, 6.391, 10.755], [1.378, 5.684, 6.967], [0.892, 9.886, 13.877], [7.776, 4.12, 16.656], [9.035, 2.334, 9.987], [0.052, 0.356, 10.932], [4.754, 1.205, 6.454], [3.985, 2.627, 6.791], [6.173, 9.626, 11.161], [6.316, 1.772, 14.365], [5.816, 10.239, 8.424], [1.142, 0.468, 6.236], [1.679, 8.477, 13.567], [9.658, 3.0, 8.676], [3.909, 9.194, 10.007], [2.437, 2.69, 6.242], [9.746, 7.925, 16.329], [10.167, 6.987, 8.422], [7.464, 5.765, 11.403], [4.909, 1.228, 10.34], [7.047, 6.69, 12.712], [7.506, 3.908, 5.328], [1.512, 8.501, 10.687], [5.244, 10.127, 9.97], [3.308, 9.922, 7.546], [5.025, 3.791, 13.669], [5.055, 7.336, 6.384], [0.424, 9.54, 10.07], [9.042, 7.411, 9.504], [6.397, 5.868, 10.128], [0.094, 2.524, 12.1], [9.462, 8.862, 10.004], [10.323, 9.447, 16.541], [1.452, 8.335, 6.642], [1.031, 9.946, 8.643], [2.939, 7.871, 10.131], [4.489, 3.628, 10.913], [5.306, 8.948, 6.16], [3.64, 6.878, 11.17], [4.127, 9.214, 14.229], [5.923, 6.235, 5.518], [10.247, 4.506, 8.828], [1.723, 9.815, 7.221], [6.281, 4.722, 6.09], [6.855, 5.044, 7.579], [4.933, 3.802, 6.162], [8.547, 2.899, 7.497], [9.44, 5.187, 6.425], [0.447, 2.175, 8.091], [0.943, 2.064, 6.521], [4.836, 10.209, 7.119], [1.652, 2.057, 12.201], [9.52, 1.564, 11.34], [4.358, 4.885, 18.258], [0.66, 9.36, 20.13], [0.675, 6.438, 25.608], [0.669, 8.88, 25.67], [9.424, 2.492, 25.247], [2.42, 6.487, 23.65], [4.17, 6.437, 25.607], [2.421, 1.24, 23.665], [2.42, 7.733, 25.239], [4.208, 4.162, 20.319], [4.148, 2.645, 21.734], [9.421, 9.212, 23.856], [4.219, 5.365, 22.014], [5.923, 2.492, 25.247], [4.143, 0.148, 21.938], [5.874, 1.43, 21.508], [2.909, 7.797, 15.976], [2.421, 6.873, 21.518], [5.918, 6.491, 23.649], [2.556, 2.934, 19.748], [0.674, 5.075, 24.131], [2.421, 3.958, 23.85], [7.672, 8.88, 25.672], [0.672, 3.637, 25.666], [6.104, 0.024, 20.052], [9.421, 7.736, 25.24], [7.678, 5.318, 22.007], [4.055, 2.446, 15.866], [7.705, 7.929, 21.882], [7.726, 2.583, 21.716], [5.911, 2.89, 19.959], [9.432, 6.785, 21.588], [4.171, 10.326, 24.148], [2.324, 0.289, 19.819], [9.424, 6.488, 23.653], [0.723, 4.26, 20.174], [7.673, 10.328, 24.15], [5.923, 3.962, 23.852], [7.673, 1.195, 25.624], [2.422, 2.49, 25.248], [0.671, 10.327, 24.148], [9.425, 3.958, 23.848], [7.675, 5.074, 24.129], [0.675, 1.193, 25.624], [4.17, 8.878, 25.668], [9.483, 1.529, 21.531], [4.173, 1.192, 25.623], [0.638, 5.218, 18.281], [4.235, 7.851, 21.497], [0.646, 5.381, 21.928], [0.658, 0.102, 21.896], [5.923, 9.216, 23.86], [7.675, 3.637, 25.662], [5.922, 1.244, 23.665], [5.921, 7.734, 25.239], [2.179, 8.094, 19.805], [7.72, 9.346, 20.409], [9.312, 0.223, 19.939], [4.171, 5.074, 24.131], [2.42, 9.213, 23.857], [9.332, 5.416, 20.098], [9.422, 1.239, 23.667], [0.609, 7.942, 21.733], [7.67, 6.44, 25.602], [1.272, 2.057, 17.098], [2.466, 1.477, 21.498], [2.484, 5.437, 20.121], [2.27, 4.978, 15.777], [4.171, 3.635, 25.664], [7.663, 4.043, 20.326], [5.812, 6.323, 18.287], [5.949, 6.806, 21.615], [6.632, 7.234, 16.653], [8.056, 0.316, 14.339], [4.919, 8.876, 16.32], [4.168, 9.274, 19.718], [3.626, 5.023, 12.467], [7.552, 4.831, 18.174], [0.72, 2.66, 21.585], [2.302, 3.296, 13.027], [9.457, 2.902, 19.751], [9.071, 0.006, 16.352], [6.402, 7.852, 19.685], [7.739, 0.085, 22.038], [2.59, 6.105, 17.536], [3.17, 1.629, 17.974], [4.34, 10.358, 17.728], [9.376, 8.073, 19.786], [6.277, 2.601, 12.133], [5.986, 5.404, 20.164], [1.983, 3.092, 15.262], [0.998, 9.98, 15.518], [9.396, 6.349, 18.008], [8.562, 2.743, 16.754], [4.316, 7.588, 18.109], [8.016, 7.208, 14.929], [9.836, 1.497, 17.935], [1.672, 0.733, 13.222], [6.3, 3.922, 15.999], [9.828, 9.809, 13.555], [6.85, 9.01, 14.43], [5.454, 8.275, 12.687]]}, "structure_after_r2SCAN": {"cell_angstrom": [10.5, 10.5, 31.0], "elements": "O Si O Si O O Si Si O Si O Si O O O O Si O O O O Si Si O O O Si O O O O O Si O O O O Si O O O O Si O O Si Si Si O O O Si O O Si O O O O O O Si Si O O O O O Si Si Si Si O Hf O O Hf O O O Hf Hf O O O Hf O Hf O Hf O O Hf O O O O Hf O O O O O Hf Hf O O Hf Hf O O Hf Hf O Hf O O Hf O O O O O O O O Hf O Hf O Hf O O O O O O Hf O O O Hf Hf Hf O Ho Ho Ho Ho O O O O O O O Ho Ho O O Ho O Ho O Ho O O Ho Ho O O O O Ho", "tags": "001110000111110001010111100110010101011101101011111100110110000000000011112222222112121111212222121111112121222222222121111222211122121211112111111111111111111111111111111111", "positions_angstrom": [[10.264, 2.8, 5.606], [2.263, 7.018, 7.15], [1.436, 9.781, 17.578], [5.911, 2.948, 14.905], [4.674, 7.13, 13.27], [3.798, 2.827, 8.395], [10.419, 5.594, 7.646], [8.931, 3.667, 6.115], [3.517, 6.931, 6.147], [3.755, 8.258, 14.021], [2.384, 2.26, 10.615], [3.875, 2.519, 10.002], [9.484, 5.284, 15.302], [8.411, 1.268, 12.256], [2.628, 7.058, 8.731], [5.298, 7.05, 7.971], [6.586, 6.3, 8.563], [7.615, 4.161, 11.777], [7.691, 7.498, 8.628], [8.963, 6.259, 10.61], [1.378, 5.684, 6.967], [1.375, 9.872, 13.561], [8.596, 4.075, 15.967], [9.057, 2.355, 10.003], [0.109, 0.381, 10.861], [4.754, 1.205, 6.454], [3.985, 2.627, 6.791], [6.408, 9.896, 10.979], [6.725, 1.666, 14.313], [5.816, 10.239, 8.424], [1.142, 0.468, 6.236], [2.333, 8.578, 13.299], [9.658, 3.0, 8.676], [4.105, 8.908, 10.175], [2.437, 2.69, 6.242], [10.742, 7.857, 15.938], [10.167, 6.987, 8.422], [7.628, 5.687, 11.356], [4.709, 1.125, 10.315], [7.553, 6.716, 12.648], [7.506, 3.908, 5.328], [1.549, 8.547, 10.693], [5.22, 10.098, 9.949], [3.308, 9.922, 7.546], [5.329, 3.623, 13.548], [5.055, 7.336, 6.384], [0.44, 9.528, 10.061], [9.058, 7.401, 9.48], [6.449, 5.918, 10.173], [0.194, 2.555, 12.113], [9.477, 8.827, 10.06], [11.132, 9.411, 16.224], [1.452, 8.335, 6.642], [1.031, 9.946, 8.643], [2.902, 7.731, 10.203], [4.667, 3.568, 10.933], [5.306, 8.948, 6.16], [3.181, 6.516, 11.162], [4.81, 9.521, 13.916], [5.923, 6.235, 5.518], [10.247, 4.506, 8.828], [1.723, 9.815, 7.221], [6.281, 4.722, 6.09], [6.855, 5.044, 7.579], [4.933, 3.802, 6.162], [8.547, 2.899, 7.497], [9.44, 5.187, 6.425], [0.447, 2.175, 8.091], [0.943, 2.064, 6.521], [4.836, 10.209, 7.119], [1.784, 2.195, 12.124], [9.652, 1.6, 11.307], [5.305, 4.959, 17.63], [1.677, 9.268, 19.601], [1.707, 6.389, 24.967], [1.702, 8.83, 25.029], [10.456, 2.443, 24.606], [3.452, 6.438, 23.009], [5.202, 6.388, 24.966], [3.453, 1.19, 23.025], [3.452, 7.684, 24.598], [5.219, 4.073, 19.603], [5.171, 2.587, 21.073], [10.453, 9.163, 23.216], [5.214, 5.278, 21.334], [6.955, 2.442, 24.606], [5.192, 0.086, 21.312], [6.908, 1.382, 20.871], [3.717, 8.01, 15.617], [3.447, 6.755, 20.872], [6.95, 6.442, 23.008], [3.58, 2.79, 19.068], [1.706, 5.025, 23.491], [3.453, 3.908, 23.209], [8.704, 8.831, 25.031], [1.704, 3.587, 25.025], [7.141, -0.031, 19.432], [10.453, 7.686, 24.599], [8.723, 5.283, 21.357], [4.614, 2.579, 15.846], [8.737, 7.872, 21.275], [8.728, 2.547, 21.131], [6.961, 2.838, 19.33], [10.463, 6.714, 20.942], [5.204, 10.277, 23.507], [3.343, 0.126, 19.345], [10.456, 6.438, 23.012], [1.736, 4.16, 19.493], [8.705, 10.278, 23.509], [6.955, 3.913, 23.212], [8.705, 1.145, 24.984], [3.454, 2.44, 24.607], [1.704, 10.277, 23.508], [10.457, 3.908, 23.207], [8.707, 5.025, 23.488], [1.707, 1.143, 24.983], [5.202, 8.829, 25.027], [10.479, 1.475, 20.931], [5.205, 1.143, 24.982], [1.67, 5.037, 17.491], [5.245, 7.765, 20.88], [1.668, 5.288, 21.27], [1.648, 0.049, 21.315], [6.955, 9.167, 23.219], [8.707, 3.588, 25.022], [6.954, 1.194, 23.025], [6.953, 7.685, 24.598], [3.174, 7.975, 19.164], [8.746, 9.279, 19.8], [10.299, 0.177, 19.365], [5.203, 5.024, 23.49], [3.453, 9.163, 23.216], [10.392, 5.355, 19.416], [10.454, 1.189, 23.026], [1.65, 7.851, 21.158], [8.702, 6.39, 24.962], [1.812, 2.154, 16.744], [3.503, 1.43, 20.902], [3.452, 5.332, 19.441], [3.318, 5.343, 15.009], [5.203, 3.586, 25.023], [8.662, 3.991, 19.718], [6.809, 6.311, 17.68], [6.974, 6.746, 20.976], [7.654, 7.25, 16.137], [8.651, 0.544, 14.329], [5.836, 8.928, 15.852], [5.206, 9.239, 19.194], [3.913, 5.14, 12.606], [8.576, 4.684, 17.544], [1.74, 2.592, 20.894], [2.472, 3.342, 13.034], [10.382, 2.852, 19.162], [9.728, -0.222, 16.224], [7.413, 7.8, 19.106], [8.754, 0.039, 21.416], [3.576, 6.255, 17.001], [3.652, 1.242, 17.427], [5.257, 10.345, 17.25], [10.411, 8.011, 19.194], [6.412, 2.461, 12.013], [6.999, 5.34, 19.525], [2.641, 3.426, 15.183], [1.613, 10.162, 15.154], [10.382, 6.158, 17.324], [9.246, 2.588, 15.92], [5.333, 7.597, 17.565], [8.942, 7.415, 14.419], [10.467, 1.49, 17.422], [1.958, 0.727, 12.838], [7.031, 3.985, 15.545], [10.29, 9.57, 13.461], [7.558, 9.163, 14.23], [6.247, 8.523, 12.552]]}, "notes_on_the_results": {"known_limit": "Where our DFT code holds a lanthanide's 4f shell in the core, it uses pslibrary's PAW files with an added f projector. That projector was set by agreement with VASP, so a repeat in VASP isn't wholly independent. "}, "run_times": ["melt and quench of 2 cells with the learned potential PET-MAD, 64 runs (174 atoms): 2,765 to 5,926 s each on 4 vCPUs (AMD EPYC, Intel Xeon).", "r²SCAN relaxation in our DFT code, 128 runs (174 atoms): 174 to 1,104 s each on 16 vCPUs (AMD EPYC, Intel Xeon).", "HSE06 single point in our DFT code, 4 runs (174 atoms): 585 to 1,023 s each on 16 vCPUs (AMD EPYC, Intel Xeon)."]}